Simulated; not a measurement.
{"formula": "InGaN2", "space_group": "Pmc2_1", "property": "Seebeck coefficient against doping and temperature", "of": {"carriers": "holes"}, "method": {"name": "Boltzmann equation at a constant relaxation time, on r²SCAN's bands with spin–orbit coupling", "program": "The DFT code and BoltzTraP2 26.3.1", "known_error": "In our tests on 18 doped crystals with gaps under 1 eV in r²SCAN, it missed 76 measured coefficients by 24 μV/K in the median, and nine in ten by under 100."}, "notes": ["BoltzTraP2 interpolated the bands from 189 k-points that symmetry leaves distinct, and misses further points near the edges by about 1 meV.", "Each mass is that of one parabolic band with as many holes and the same conductivity or Seebeck coefficient. Those are of the holes alone, and count the undoped crystal's own among them.", "The values without an axis are for grains of all orientations side by side.", "While one sign of carrier conducts, the coefficient depends on how the relaxation time changes with energy, and not on its length. The second set of values has scattering in proportion to the density of states, which in doped crystals missed measurements by more, nearly always falling short, and sometimes had the wrong sign.", "Doping only moves the Fermi level in the static crystal's bands, which is crude at 10²¹ per cm³. Phonon drag and polarons are left out, and whether the crystal can be so doped or so heated isn't calculated."], "caution": "Some of these results are doubtful; see the notes after them.", "structure": {"cell": {"a": 3.344, "b": 5.855, "c": 5.452}, "sites": [["In", "2a", 0, 0.1736, 0], ["Ga", "2b", 0.5, 0.3394, 0.499], ["N", "2a", 0, 0.1838, 0.6014], ["N", "2b", 0.5, 0.3573, 0.1423]], "relaxed_in": "r²SCAN", "starting_structure": "an ordered model of a disordered alloy, made by putting other elements into a structure from the Materials Project or the Crystallography Open Database and relaxing it with the learned potential PET-OMat"}, "values": {"net_doping_per_cm3": [1e+18, 1e+19, 1e+20, 1e+21], "seebeck_coefficient_microvolt_per_K": {"300 K": [502, 308, 142, 75], "600 K": [641, 445, 261, 132], "900 K": [434, 527, 339, 176]}, "seebeck_coefficient_with_scattering_by_density_of_states_microvolt_per_K": {"300 K": [427, 234, 72, 35], "600 K": [522, 344, 161, 65], "900 K": [-525, 254, 230, 98]}, "seebeck_coefficient_by_axis_microvolt_per_K": {"a": {"300 K": [483, 288, 118, 61], "600 K": [606, 409, 226, 113], "900 K": [484, 496, 308, 162]}, "b": {"300 K": [558, 363, 186, 84], "600 K": [689, 492, 301, 142], "900 K": [405, 554, 364, 182]}, "c": {"300 K": [553, 358, 185, 88], "600 K": [694, 498, 308, 148], "900 K": [374, 561, 371, 188]}}, "conductivity_over_relaxation_time_1e18_per_ohm_m_s": {"300 K": [0.033, 0.32, 2.6, 18], "600 K": [0.023, 0.23, 2.1, 18], "900 K": [0.026, 0.2, 1.9, 18]}, "conductivity_over_relaxation_time_by_axis_1e18_per_ohm_m_s": {"a": {"300 K": [0.073, 0.7, 5.1, 23], "600 K": [0.041, 0.4, 3.5, 22], "900 K": [0.036, 0.29, 2.8, 22]}, "b": {"300 K": [0.014, 0.14, 1.5, 16], "600 K": [0.015, 0.15, 1.5, 16], "900 K": [0.021, 0.16, 1.6, 16]}, "c": {"300 K": [0.012, 0.12, 1.3, 15], "600 K": [0.014, 0.14, 1.4, 15], "900 K": [0.02, 0.14, 1.5, 15]}}, "undoped_seebeck_coefficient_microvolt_per_K": {"600 K": -582, "900 K": -388}, "undoped_seebeck_coefficient_with_scattering_by_density_of_states_microvolt_per_K": {"600 K": -686, "900 K": -442}, "undoped_seebeck_coefficient_by_axis_microvolt_per_K": {"a": {"600 K": -481, "900 K": -341}, "b": {"600 K": -630, "900 K": -408}, "c": {"600 K": -648, "900 K": -419}}, "undoped_conductivity_over_relaxation_time_1e18_per_ohm_m_s": {"600 K": 0.0012, "900 K": 0.037}, "undoped_conductivity_over_relaxation_time_by_axis_1e18_per_ohm_m_s": {"a": {"600 K": 0.0014, "900 K": 0.039}, "b": {"600 K": 0.0012, "900 K": 0.035}, "c": {"600 K": 0.0012, "900 K": 0.037}}, "undoped_carriers_of_each_sign_per_cm3": {"600 K": 4900000000000000.0, "900 K": 1.6e+17}, "fermi_level_below_the_valence_band_top_eV": {"300 K": [-0.09, -0.03, 0.05, 0.19], "600 K": [-0.25, -0.13, 0.0, 0.18], "900 K": [-0.44, -0.26, -0.08, 0.15]}, "conductivity_mass_in_electron_masses": {"300 K": [0.85, 0.88, 1.1, 1.6], "600 K": [1.2, 1.2, 1.3, 1.6], "900 K": [1.4, 1.4, 1.5, 1.6]}, "seebeck_mass_in_electron_masses": {"300 K": [1.1, 1.1, 1.2, 2.6], "600 K": [1.6, 1.6, 1.7, 2.5], "900 K": [2.1, 2.1, 2.1, 2.6]}, "highest_power_factor_over_relaxation_time_1e10_W_per_m_K2_s": {"300 K": 10, "600 K": 31, "900 K": 55}, "doping_at_that_power_factor_per_cm3": {"300 K": 1e+21, "600 K": 1e+21, "900 K": 1e+21}, "seebeck_coefficient_at_that_power_factor_microvolt_per_K": {"300 K": 75, "600 K": 132, "900 K": 176}, "with_a_coefficient_of_at_least_100_microvolt_per_K": {"highest_power_factor_over_relaxation_time_1e10_W_per_m_K2_s": {"300 K": 5.8}, "doping_at_that_power_factor_per_cm3": {"300 K": 3e+20}, "seebeck_coefficient_at_that_power_factor_microvolt_per_K": {"300 K": 101}}, "gap_of_these_bands_eV": 0.85}, "ground_state": {"method": "r²SCAN", "program": "dft", "energy_above_hull_meV_per_atom": 33, "magnetic_order": "none"}, "notes_on_the_results": {"notes": ["The undoped crystal's own electrons and holes change the coefficient by 10 μV/K or more up to 10¹⁸ per cm³ at 900 K, and the second set's often at heavier doping and lower temperature too. Those values hang on the gap, and on giving electrons and holes the same relaxation time. r²SCAN usually makes a gap too narrow. HSE06 gives these bands a gap of 1.60 eV.", "The bands have a gap of 0.85 eV, against a gap of 0.85 eV without spin–orbit coupling.", "Within 0.3 eV of their top, the valence bands have maxima at Γ (one valley) and at Γ (one valley, 0.13 eV lower).", "The undoped values hang on the gap, and the coefficient above all on the assumption that electrons and holes have the same relaxation time. At 600 K they hold only for a perfect crystal, since a real one's defects can outnumber so few carriers. At 300 K the gap is too wide for the sums to give them.", "The highest power factor is sought among the dopings of 10¹⁷ to 10²¹ per cm³ that give the coefficient the carriers' own sign, and leave the Fermi level within 0.5 eV of the gap. At 300, 600 and 900 K it is still rising at one of those limits. At 300 K its coefficient is under 100 μV/K in size, so the carriers' own conduction of heat would leave a poor thermoelectric.", "The remaining notes are on the crystal's structure and ground state.", "At its size, the gap in r²SCAN is typically 20 to 40% too narrow, by our tests, and can be under half the real one."]}, "run_times": {"this_property": ["r²SCAN+SOC single point with band energies, 4 runs (8 atoms, 168 k-points): from 7 s (bands at 25 k-points) to 18 s (bands at 40 k-points) on 16 vCPUs, summing to 49 s.", "BoltzTraP2, band interpolation and Boltzmann transport (8 atoms, 12 bands, 189 irreducible k-points): 19 s on 4 vCPUs (Intel Xeon).", "BoltzTraP2, band interpolation and search for valleys (8 atoms, 12 bands, 189 irreducible k-points): 18 s on 4 vCPUs (Intel Xeon).", "Together these used 16 vCPU-minutes."]}}